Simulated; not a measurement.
{"formula": "Cu3Co(PO4)4", "space_group": "Pm", "property": "effective masses", "method": {"name": "r²SCAN+U without spin–orbit coupling or phonons, as the bare bands' conductivity masses, averaged over each edge's carriers at 300 K", "program": "The DFT code and BoltzTraP2 26.3.1", "known_error": "Our tests don't cover masses that fail their checks, or that are from a gap under 0.1 eV."}, "notes": ["Values are capped at 50 mₑ. A heavier mass is only rough, and the interpolation's noise can make it far too light.", "These masses can depend strongly on the U, and with the same U two codes differed by a quarter in one of our tests. Real carriers in such a crystal may hop as small polarons, which are left out.", "The remaining notes are on the crystal's structure and ground state.", "r²SCAN binds monovalent Cu in oxides too weakly against divalent Cu and the metal, by about 0.1 eV for each Cu atom in our test against measurement. So it makes Cu₂O unstable against CuO and Cu, though the real one is stable.", "In our tests on oxides, the gap in r²SCAN with a U missed measured ones by 0.5 eV on average, and was about as often too wide as too narrow.", "r²SCAN+U can choose the wrong magnetic order, or give one to a crystal that really has none."], "caution": "Some of these results are doubtful; see the notes after them.", "structure": {"cell": {"a": 5.023, "b": 5.906, "c": 9.932, "beta": 93.37}, "sites": [["Cu", "1a", 0, 0, 0], ["Cu", "1a", 0.2311, 0, 0.5], ["Cu", "1b", 0.5038, 0.5, 0.8791], ["Co", "1b", 0.8253, 0.5, 0.3939], ["P", "1a", 0.42, 0, 0.8046], ["P", "1a", 0.805, 0, 0.2919], ["P", "1b", 0.327, 0.5, 0.5799], ["P", "1b", 0.9561, 0.5, 0.0812], ["O", "1a", 0.1094, 0, 0.326], ["O", "1a", 0.1221, 0, 0.8288], ["O", "1a", 0.4481, 0, 0.6509], ["O", "1a", 0.7739, 0, 0.1375], ["O", "1b", 0.0188, 0.5, 0.2328], ["O", "1b", 0.2736, 0.5, 0.7303], ["O", "1b", 0.62, 0.5, 0.5586], ["O", "1b", 0.6516, 0.5, 0.0527], ["O", "2c", 0.0922, 0.2992, 0.0132], ["O", "2c", 0.1585, 0.3066, 0.5067], ["O", "2c", 0.5775, 0.1986, 0.87], ["O", "2c", 0.6733, 0.2095, 0.3523]], "relaxed_in": "r²SCAN+U (U = 2.3 eV on Co)", "starting_structure": "a calculated one from the Materials Project"}, "values": {"electron_mass_mₑ": null, "hole_mass_mₑ": null}, "ground_state": {"method": "r²SCAN+U", "program": "dft", "energy_above_hull_meV_per_atom": 87, "magnetic_order": "antiferromagnetic", "kind_of_order_is_decided_in_this_method": false}, "notes_on_the_results": {"notes": ["Carrier masses, by BoltzTraP2 on the DFT code's bands in r²SCAN+U without spin–orbit coupling, whose gap is 0.07 eV. They are averaged over the carriers in all of a band edge's valleys at 300 K, with one relaxation time. The figures in these notes are only a guide, and aren't given as values.", "Electrons: 0.31 mₑ along b, 2.80 along c and 42.5 normal to the bc plane, with a harmonic mean of 0.83. Their density-of-states mass, with all bands and valleys, is 2.22 mₑ. At the edge's own wavevector, the next band of its spin lies 0.55 eV higher. Among the states within 0.1 eV of the edge, that vertical distance falls to about 0.39 eV.", "Holes: 0.80 mₑ along b, 100 along [101] and 1300 at 25° from a, with a harmonic mean of 2.38. Their density-of-states mass, with all bands and valleys, is 8.11 mₑ. At the edge's own wavevector, the next band of its spin lies 0.18 eV lower. Among the states within 0.1 eV of the edge, that vertical distance falls to about 0.13 eV.", "The magnetic cell is twice as large as the crystal's primitive cell. That folds the bands, so the next band can be the same one, brought from another wavevector.", "With a gap under 0.1 eV the masses are unsure, since a slight error in the levels could close it, or change a light mass greatly."]}, "run_times": {"this_property": ["r²SCAN+U single point with band energies, 10 runs (48 atoms, 180 k-points, spin-polarised): from 3.2 min (bands at 1 k-point) to 6.7 min (bands at 160 k-points) on 16 vCPUs (AMD EPYC), summing to 55 min.", "BoltzTraP2, band interpolation and Boltzmann transport (48 atoms, 14 bands, 547 irreducible k-points): 15 s on 4 vCPUs (AMD EPYC).", "Together these used 15 vCPU-hours."]}}